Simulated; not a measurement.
{"formula": "LaYNiCu", "space_group": "Amm2", "property": "Bader charges", "method": {"name": "r²SCAN, with Bader's analysis of the density", "program": "our DFT code", "known_error": "In our tests on over 100 crystals, our DFT code's and VASP's mean charges of an element differed by 0.01 e in the median, and by about 0.3 e at most, in perchlorates, where our DFT code's match a calculation with all the electrons."}, "notes": ["A Bader charge is not an oxidation state: in a salt it's usually smaller, and in an alloy it also counts how the atoms share the space.", "Our own script averages the atoms' charges, and gives any maximum of the density on a bond between two like atoms of a non-metal or metalloid to those atoms.", "Electrons between the atoms, as in an electride, count as an atom's unless the density has a maximum there."], "structure": {"cell": {"a": 4.382, "b": 3.813, "c": 10.698}, "sites": [["La", "2a", 0, 0, 0], ["Y", "2b", 0.5, 0, 0.272], ["Ni", "2b", 0.5, 0, 0.5732], ["Cu", "2a", 0, 0, 0.7105]], "relaxed_in": "r²SCAN", "starting_structure": "a calculated one from the Alexandria database"}, "values": {"mean_charges_e": {"La": 1.14, "Y": 1.48, "Ni": -1.36, "Cu": -1.26}, "mean_basin_volumes_Å3": {"La": 24.4, "Y": 18.1, "Ni": 23.4, "Cu": 23.5}}, "ground_state": {"method": "r²SCAN", "program": "our DFT code", "energy_above_hull_meV_per_atom": 24, "magnetic_order": "none"}, "run_times": {"this_property": ["Our DFT code, r²SCAN single point with Bader charges (4 atoms, 2,352 k-points): 59 s on 4 vCPUs (AMD EPYC)."]}}